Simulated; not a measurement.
{"formula": "AcZnSbO5", "space_group": "C2/c", "property": "electric field gradients and quadrupole couplings", "method": {"name": "r²SCAN", "program": "dft", "known_error": "In our tests on 74 crystals, 83 quadrupole couplings of various elements lay typically 10% from the measured ones, and within 25% four times in five, though small ones can be far off."}, "notes": ["The gradients are for atoms at rest. Vzz is the tensor's principal value of largest size. A coupling is the size of eQVzz/h, for the isotope's tabulated quadrupole moment Q (Stone, IAEA, INDC(NDS)-0833, 2021). A site's number counts its element's sites in the structure's order.", "Spin–orbit coupling is left out, which can move the gradients at and beside Sb. In our tests it moved some heavy elements' by next to nothing, and Bi's in Bi₂Se₃ by over half.", "We haven't compared a gradient at Ac with measurement, so the known error doesn't cover it.", "The remaining notes are on the crystal's structure and ground state.", "The gap in r²SCAN is typically 20 to 30% too narrow, by our tests."], "values": {"sites": {"Zn": {"Vzz_1e21_V_per_m2": 3.89, "asymmetry": 0.1, "isotope": "67Zn", "quadrupole_coupling_size_MHz": 11.5, "highest_NQR_line_MHz": 3.44}, "Ac": {"Vzz_1e21_V_per_m2": 58.9, "asymmetry": 0.25}, "Sb": {"Vzz_1e21_V_per_m2": 3.36, "asymmetry": 0.62, "Vzz_axis": "at 23° to its shortest bond (to O)", "isotope": "121Sb", "quadrupole_coupling_size_MHz": 44.1, "highest_NQR_line_MHz": 12.4}, "O1": {"Vzz_1e21_V_per_m2": 10.3, "asymmetry": 0.59, "isotope": "17O", "quadrupole_coupling_size_MHz": 6.37, "highest_NQR_line_MHz": 1.8}, "O2": {"Vzz_1e21_V_per_m2": 8.44, "asymmetry": 0.24, "isotope": "17O", "quadrupole_coupling_size_MHz": 5.22, "highest_NQR_line_MHz": 1.55}, "O3": {"Vzz_1e21_V_per_m2": 9.13, "asymmetry": 0.32, "isotope": "17O", "quadrupole_coupling_size_MHz": 5.65, "highest_NQR_line_MHz": 1.66}}}, "structure": {"cell": {"a": 6.713, "b": 9.56, "c": 7.382, "beta": 110.17}, "sites": [["Zn", "4e", 0, 0.3134, 0.25], ["Ac", "4e", 0, 0.6614, 0.25], ["Sb", "4a", 0, 0, 0], ["O", "4e", 0, 0.9296, 0.25], ["O", "8f", 0.0986, 0.1932, 0.0875], ["O", "8f", 0.1959, 0.4445, 0.4344]], "relaxed_in": "r²SCAN", "starting_structure": "a calculated one from the Alexandria database"}, "ground_state": {"method": "r²SCAN", "program": "dft", "energy_above_hull_meV_per_atom": 6, "magnetic_order": "none"}, "notes_on_the_results": {"notes": ["By Löwdin's projections, Sb's p orbital along the axis of Vzz holds 0.58 electrons, and the two across it 0.58 each on average. These counts move charge from anions to cations, so they compare only between sites with like neighbours, and to about 0.03 electron. In our tests an imbalance of under 0.2 electron followed the gradient poorly."]}, "run_times": {"this_property": ["r²SCAN single point with electric field gradients (16 atoms, 180 k-points): 17 s on 16 vCPUs (Intel Xeon).", "r²SCAN single point (16 atoms, 180 k-points): 25 s on 16 vCPUs (Intel Xeon).", "Together these used 11 vCPU-minutes."]}}